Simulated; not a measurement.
{"formula": "Sr5Sb3F", "space_group": "I4/mcm", "property": "surface energy and band edges", "of": {"face": "(1 1 2)", "termination": "half a plane of Sr2F2, with Sr at 0.39 Å beneath it as cut"}, "method": {"name": "r²SCAN+rVV10 on a slab, with HSE06 for the band edges that are marked so", "program": "dft", "known_error": "In our tests on ten faces, ionisation energies were on average 0.4 eV off in HSE06 and 0.8 in r²SCAN, and up to 1.1 and 1.7 too low (MgO), and seven faces' affinities 0.3 and 0.4 eV off on average, and up to 0.9 and 1.2; the surface energy is untested."}, "notes": ["The band edges are the crystal's own, and leave out the face's states in the gap.", "The cut leaves half of one plane on each side, and a face that ends in a whole plane can have very different values.", "The slab is bare and stoichiometric. A learned potential (PET-OMat) chose its cut and starting positions, from which r²SCAN+rVV10 relaxed it, with its middle held. A reconstruction may have been missed.", "The remaining notes are on the crystal's structure and ground state.", "Without spin–orbit coupling, a narrow gap in r²SCAN+rVV10 of a compound of Sb, Te, Hg or Tl can be too wide as well as too narrow.", "With spin–orbit coupling a gap in r²SCAN+rVV10 is usually too narrow, so it needn't be nearer the real one than the gap without."], "values": {"surface_energy_J_per_m2": 0.69, "ionisation_energy_eV": 2.5, "electron_affinity_eV": 1.55, "ionisation_energy_hse06_eV": 2.57, "electron_affinity_hse06_eV": 1.39, "gap_at_face_eV": 0.68, "empty_surface_states_below_conduction_bottom_eV": 0.27, "tensile_surface_stress_averaged_over_directions_N_per_m": 0.4, "outer_atoms_move_out_from_slab_middle_A": {"Sr": -0.35, "F": -0.22}}, "structure": {"cell": {"a": 8.93, "c": 14.608}, "sites": [["Sr", "4c", 0, 0, 0], ["Sr", "16l", 0.1497, 0.6497, 0.1412], ["Sb", "4a", 0, 0, 0.25], ["Sb", "8h", 0.3454, 0.8454, 0], ["F", "4b", 0, 0.5, 0.25]], "relaxed_in": "r²SCAN+rVV10", "starting_structure": "a guess, made by putting other elements into another crystal's structure, and relaxing or resizing it with learned potentials", "slab": {"atoms": 90, "thickness_A": 23.9, "surface_cell": {"a": 9.65, "b": 12.63, "gamma": 90.0}}}, "ground_state": {"method": "r²SCAN+rVV10", "program": "dft", "energy_above_hull_meV_per_atom": 0, "magnetic_order": "none"}, "notes_on_the_results": {"notes": ["The cut breaks 13.1 Sr–Sb (3.22 to 3.75 Å) and 1.6 Sr–F (2.47 Å) bonds per nm², besides 8.2 Sr–Sr (3.78 to 3.98 Å) contacts, for the two new faces together.", "The values leave out spin–orbit coupling, which takes the crystal's gap from 0.96 to 0.79 eV, and can move both band edges.", "Another cut of this face gives 0.72 J/m², as the mean of its two sides."]}, "run_times": {"this_property": ["The learned potential PET-OMat, first guess at the structure, which DFT may not use (18 atoms): 7 s on 4 vCPUs (AMD EPYC).", "The learned potential PET-OMat, screening and relaxations of candidate slabs, 3 runs (at most 128 atoms): from 42 s (1 face) to 8.1 min (13 faces) on 16 vCPUs (AMD EPYC), summing to 10 min.", "r²SCAN+rVV10 relaxation in a fixed cell, 10 runs (cell with vacuum): from 25 s (36 atoms, 9 k-points, 5 steps) to 6.3 min (108 atoms, 6 k-points, 7 steps) on 16 vCPUs, summing to 22 min.", "r²SCAN+rVV10 single point, 18 runs: from 13 s (36 atoms, 4 k-points, cell with vacuum) to 4.5 min (90 atoms, 30 k-points, cell with vacuum) on 16 vCPUs, summing to 23 min.", "r²SCAN+rVV10 single point, 2 runs (18 atoms): 26 s (80 k-points) and 31 s (72 k-points) on 4 vCPUs (AMD EPYC).", "r²SCAN+rVV10 single point with band energies, 5 runs (cell with vacuum): from 1.7 min (54 atoms, 16 k-points, bands at 20 k-points) to 8.8 min (108 atoms, 6 k-points, bands at 14 k-points) on 16 vCPUs, summing to 24 min.", "r²SCAN+rVV10 single point with band energies, 2 runs (18 atoms, bands at 1 k-point): 10 s (3×3×3 k-mesh) and 12 s (32 k-points) on 4 vCPUs (AMD EPYC).", "HSE06 single point with band energies (18 atoms, 3×3×3 k-mesh, bands at 4 k-points): 24 s on 16 vCPUs (AMD EPYC).", "HSE06 single point, 4 runs (4 k-points, cell with vacuum): from 60 s (36 atoms) to 7.6 min (72 atoms) on 16 vCPUs (AMD EPYC), summing to 15 min.", "Together these used 25 vCPU-hours.", "These runs were for 5 cuts of its faces together."]}}